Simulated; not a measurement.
{"formula": "AuIn5Se8", "space_group": "P-42m", "property": "band gap", "method": {"name": "HSE06, without phonons or spin–orbit coupling, but for the values that name the coupling", "program": "dft"}, "notes": ["The change that spin–orbit coupling makes to the gap is from HSE06 made self-consistent with it."], "values": {"band_gap_eV": 0.91, "gap_type": "indirect", "valence_top_at": "A", "conduction_bottom_at": "Γ", "least_direct_gap_eV": 0.97, "least_direct_gap_at": "Γ", "band_gap_with_spin_orbit_eV": 0.89, "gap_type_with_spin_orbit": "direct, or nearly so", "least_direct_gap_with_spin_orbit_eV": 0.89}, "structure": {"cell": {"a": 5.795, "c": 11.659}, "sites": [["Au", "1a", 0, 0, 0], ["In", "1b", 0.5, 0.5, 0.5], ["In", "4m", 0, 0.5, 0.2432], ["Se", "4n", 0.2246, 0.2246, 0.3875], ["Se", "4n", 0.2757, 0.2757, 0.8877]], "relaxed_in": "r²SCAN+rVV10", "starting_structure": "a calculated one, made by putting other elements into a structure from the Materials Project or the Crystallography Open Database and relaxing it with the learned potential PET-OMat"}, "ground_state": {"method": "r²SCAN+rVV10", "program": "dft", "energy_above_hull_meV_per_atom": 26, "band_gap_eV": 0.41, "band_gap_with_spin_orbit_eV": 0.39, "magnetic_order": "none"}, "notes_on_the_results": {"on_the_method": {"known_error": "In our tests on 27 semiconductors to which it gave under 1 eV, HSE06 missed the measured gap by 0.2 eV on average."}}, "run_times": {"this_property": ["HSE06 single point with band energies, 2 runs (14 atoms, bands at 1 k-point): 28 s (8 k-points) and 1.7 min (75 k-points) on 16 vCPUs (AMD EPYC).", "HSE06+SOC single point with band energies (14 atoms, 8 k-points, bands at 1 k-point): 3.0 min on 32 vCPUs (AMD EPYC).", "Together these used 2.2 vCPU-hours."]}}